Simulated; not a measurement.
{"subject": "A step of wet etching: the Si–Si bond of Si(SiH₃)₂(OH)–SiH₃, attacked in water by OH⁻, with 6 further water molecules", "context": "The cluster is a free molecule that stands for one site of silicon, with no lattice to hold it. The etchant is met in TMAH, KOH and ammonia baths. Clusters and etchants are crossed systematically, so this needn't be a workable etch, and one step's rate isn't a film's etch rate.", "cluster_smiles": "O[Si:1]([SiH3])([SiH3])[SiH3:2]", "etchant_smiles": "[OH-:3]", "numbered_atoms": "1 is the centre, 2 leaves it, and 3 or an atom like it attacks. Protons on N, O, S and halogens are free to move, so the names are of the starting forms.", "total_charge": -1, "method": {"search": "A learned potential (OrbMol-v2), with a correction for the solvent that we fitted to DFT, searched at random for the complexes, intermediates and saddles, with protons passing directly or by way of the other molecules. It kept only paths on which the named etchant breaks the named bond, though a water may bind the centre too, and which leave the cluster's other bonds whole. So an attack by another of the molecules, on another bond or on a capping group may be faster. Most of that search ran on a quicker network that we taught to copy the potential, which then refined the lowest. All structures are closed shells, so no path by way of radicals, or of the solid's own electrons and holes, was searched.", "structures_and_vibrations": "B3LYP-D4 in PySCF, in a C-PCM continuum of water with SMD's radii (but at least 2 Å for metals), then converged the lowest candidates, followed each saddle downhill to both its ends by relaxations in short steps, and gave the vibrations, by differences of its forces. Its basis is def2-SVP on H to F, and def2-TZVP on heavier atoms without the main groups' f functions, with diffuse functions on N, chalcogens and halogens. Every structure, vibration and energy here is from DFT or beyond. ", "energies": "Final energies are single points by PySCF, in the def2-TZVPD basis with density fitting, in SMD's continuum of water at 25 °C, with SMD18's radii for Br and I and at least 2 Å for each metal. Elements past Kr have def2's scalar-relativistic core potentials, and there is no other relativity, no spin–orbit coupling and no counterpoise correction. The second continuum is C-PCM, with 1.2 times the van der Waals radii (1.32 Å for H, and at least 2.4 Å for metals) and no surface tensions. The values in a vacuum are on the same structures. There most ions with two or more negative charges don't bind their last electrons, which only the basis holds in. CCSD(T) is a composite estimate of its basis limit in a vacuum, with ωB97M-V's solvation energy added: Hartree–Fock in quadruple zeta, MP2's correlation extrapolated from triple and quadruple zeta (both by PySCF), and Psi4's DLPNO-CCSD(T) less its local MP2 in triple zeta, with its normal cut-offs, but for a tight one on pairs and looser ones on triples. The bases are jun-cc-pV(n+d)Z for H, B to F and Al to Cl, cc-pwCVnZ for the d block, and aug-cc-pwCVnZ less its highest diffuse shell for the heavier p block, with core potentials from Cu on. The d block's outer cores and the heavier p block's d shells are correlated, and other cores are frozen. On 14 small reactions of ours, the local approximation was 0.014 eV (0.6% of their mean size) from canonical CCSD(T) on average, and at most 0.04 eV (3%), and bound every complex a little too weakly.", "charges_and_bond_orders": "Charges, Wiberg's bond orders (both in intrinsic atomic orbitals) and frontier levels are ωB97M-V's in SMD. Atoms are numbered by their lines in that point's own structure, and angles are in degrees.", "free_energies": "A free energy adds to each method's energy the zero-point and thermal terms of a rigid rotor and harmonic oscillator, with Grimme's free-rotor entropy for soft modes, at 1 mol/L. Each state is the lowest arrangement that was found for it, with no symmetry number or entropy of conformers, so values are for one bond. Changes of conformer and of hydrogen bonds, the moves of protons away from an intermediate's centre or within the reactants' and products' complexes, and a metal's uptake of water are all taken to be fast.", "barriers_and_rates": "The barrier is the largest rise in free energy along the path, from the separate reactants, their complex, or any intermediate that is reached before that rise's top. B3LYP-D4, with estimated thermal terms, judges which minima off the path are so reached. But where such a minimum seemed deep enough to raise the barrier, and its way in lay within about 30 kJ/mol of that top, ωB97M-V at 25 °C settles it for all methods. Every method's barrier is along the path that is lowest by ωB97M-V, which needn't be its own lowest. Rates are Eyring's, with no tunnelling or recrossing. The continuum is that of pure water at 25 °C at every temperature, which is a rough stand-in for a hot or concentrated bath, and its own entropy is counted in the energy. Bringing molecules together costs a gas's entropy here, so a barrier from the separate reactants probably grows too fast with temperature, by roughly 15 kJ/mol in 100 K, and these rates give no reliable activation energy."}, "known_errors": "These calculations missed their check against measurements, in every method. On 31 measured rates of molecules in water, ωB97M-V's barriers are 13 kJ/mol (17%) off on average, which is over a hundredfold in rate. It orders 49 of 53 clearly different pairs of molecules' rates rightly, but its differences are about as far off as the measured ones are large. Against 19 etch rates of Si, Ge and their compounds, each taken as one site's barrier, it's 27 kJ/mol (30%) off, and orders only 16 of 21 clear pairs rightly, so it doesn't predict selectivities. Its 22 activation energies are 30 kJ/mol (51%) too low on average. No molecule tested an oxidation, fluoride's attack on Si, or any bond of Si or Ge but Si–O, and nothing tested HfO₂, ZrO₂, a low-k film or any III–V compound but AlN. For Si–Si and Si–H bonds, ωB97M-V's barriers are 4 kJ/mol (5%) off on average against five etch rates of silicon, in baths with no oxidant. Water's own path also runs in such a bath, so a barrier above water's doesn't mean that this etchant slows the step. In our own tests, three new searches in place of the one, with an earlier and less thorough way of following them up, moved 102 barriers by 4 kJ/mol (6%) on average, 13 of them by over 10, and by at most 26. Converging and vibrating the structures again in a triple-zeta basis on every atom moved 21 smaller cases' barriers by 1.2 kJ/mol (1.4%) on average, and by at most 4. The forces leave out the grid's response. Adding it, on a finer grid, moved 34 structures' free energies by 0.3 kJ/mol on average (0.4% of a typical barrier), and by at most 3.", "separate_reactants": {"about": "The zero of every level is the cluster alone at 1 mol/L, and the etchant together with its waters at 1 mol/L, each in the continuum. The etchant's waters are arranged as in a further search, for forms with fewer hydrogen bonds, whose softer vibrations lower the free energy. ", "cluster": {"centre": "Si2", "centre's_charge": 0.52, "centre's_neighbours": [{"atoms": "Si2–Si5", "group": "SiH₃, which leaves", "length_ang": 2.355, "bond_order": 0.95, "charge": 0.36}, {"atoms": "Si2–O1", "group": "OH", "length_ang": 1.682, "bond_order": 0.74, "charge": -0.9, "hydrogen_bonds_accepted": 0, "angle_from_the_leaving_atom": 111}, {"atoms": "Si2–Si3", "group": "SiH₃", "length_ang": 2.348, "bond_order": 0.97, "charge": 0.39, "angle_from_the_leaving_atom": 110}, {"atoms": "Si2–Si4", "group": "SiH₃", "length_ang": 2.355, "bond_order": 0.95, "charge": 0.36, "angle_from_the_leaving_atom": 109}], "highest_filled_eV": -9.275, "lowest_empty_eV": 0.667}, "etchant_with_its_waters": {"molecules": "OH⁻ + 6 H₂O", "highest_filled_eV": -10.06}}, "mechanism": "associative: the centre takes a new group, and the bond breaks afterwards", "lowest_path_found": [{"point": "the reactants' complex", "molecules": "Si₄H₉O⁻ + 7 H₂O", "free_energy_at_25_C_kJ_per_mol": {"ωB97M-V": -12.5, "PBE0-D3(BJ)": -18.0, "r²SCAN-D4": -20.6, "LC-ωPBE-D3(BJ)": -7.6, "ωB97M-V in C-PCM": -16.4}, "energy_without_thermal_terms_by_ωB97M-V_kJ_per_mol": -92.8, "centre": "Si2", "centre's_charge": 0.56, "centre's_neighbours": [{"atoms": "Si2–Si5", "group": "SiH₃, which leaves", "length_ang": 2.361, "bond_order": 0.93, "charge": 0.32}, {"atoms": "Si2–O1", "group": "O", "length_ang": 1.623, "bond_order": 0.88, "charge": -1.01, "hydrogen_bonds_accepted": 3, "angle_from_the_leaving_atom": 112}, {"atoms": "Si2–Si3", "group": "SiH₃", "length_ang": 2.359, "bond_order": 0.93, "charge": 0.33, "angle_from_the_leaving_atom": 107}, {"atoms": "Si2–Si4", "group": "SiH₃", "length_ang": 2.362, "bond_order": 0.93, "charge": 0.32, "angle_from_the_leaving_atom": 105}]}, {"point": "saddle 1", "what": "Between the two ends of its descents, Si2–O11 forms and H24 moves from O11 to O7.", "unstable_mode_per_cm": "826i", "that_mode_mostly_changes": ["O11–H24", "O7–H24"], "free_energy_at_25_C_kJ_per_mol": {"ωB97M-V": 33.0, "PBE0-D3(BJ)": 35.4, "r²SCAN-D4": 29.9, "LC-ωPBE-D3(BJ)": 39.0, "ωB97M-V in C-PCM": 29.4}, "energy_without_thermal_terms_by_ωB97M-V_kJ_per_mol": -39.2, "centre": "Si2", "centre's_charge": 0.52, "centre's_neighbours": [{"atoms": "Si2–Si5", "group": "SiH₃, which leaves", "length_ang": 2.349, "bond_order": 0.95, "charge": 0.37}, {"atoms": "Si2–O1", "group": "OH", "length_ang": 1.708, "bond_order": 0.67, "charge": -0.93, "hydrogen_bonds_accepted": 0, "angle_from_the_leaving_atom": 108}, {"atoms": "Si2–Si3", "group": "SiH₃", "length_ang": 2.346, "bond_order": 0.96, "charge": 0.37, "angle_from_the_leaving_atom": 111}, {"atoms": "Si2–Si4", "group": "SiH₃", "length_ang": 2.341, "bond_order": 0.97, "charge": 0.4, "angle_from_the_leaving_atom": 112}, {"atoms": "Si2–O11", "group": "OH₂", "length_ang": 2.686, "bond_order": 0.09, "charge": -0.83, "hydrogen_bonds_accepted": 1, "angle_from_the_leaving_atom": 75}], "other_changing_bonds": [{"atoms": "O7–H24", "length_ang": 1.216, "bond_order": 0.43}, {"atoms": "O11–H24", "length_ang": 1.213, "bond_order": 0.43}]}, {"point": "intermediate 1", "what": "an adduct", "molecules": "Si₄H₁₁O₂⁻ + 6 H₂O", "free_energy_at_25_C_kJ_per_mol": {"ωB97M-V": 16.3, "PBE0-D3(BJ)": 19.8, "r²SCAN-D4": 18.5, "LC-ωPBE-D3(BJ)": 28.2, "ωB97M-V in C-PCM": 10.8}, "energy_without_thermal_terms_by_ωB97M-V_kJ_per_mol": -64.0, "centre": "Si2", "centre's_charge": 0.77, "centre's_neighbours": [{"atoms": "Si2–Si5", "group": "SiH₃, which leaves", "length_ang": 2.358, "bond_order": 0.92, "charge": 0.29}, {"atoms": "Si2–O1", "group": "OH", "length_ang": 1.702, "bond_order": 0.67, "charge": -0.88, "hydrogen_bonds_accepted": 1, "angle_from_the_leaving_atom": 122}, {"atoms": "Si2–Si3", "group": "SiH₃", "length_ang": 2.357, "bond_order": 0.92, "charge": 0.28, "angle_from_the_leaving_atom": 114}, {"atoms": "Si2–Si4", "group": "SiH₃", "length_ang": 2.513, "bond_order": 0.73, "charge": 0.14, "angle_from_the_leaving_atom": 89}, {"atoms": "Si2–O12", "group": "OH", "length_ang": 1.852, "bond_order": 0.43, "charge": -0.86, "hydrogen_bonds_accepted": 2, "angle_from_the_leaving_atom": 94}]}, {"point": "saddle 2", "what": "Between the two ends of its descents, Si2–Si5 breaks.", "unstable_mode_per_cm": "38i", "that_mode_mostly_changes": ["Si2–Si5"], "free_energy_at_25_C_kJ_per_mol": {"ωB97M-V": 26.2, "PBE0-D3(BJ)": 38.4, "r²SCAN-D4": 37.4, "LC-ωPBE-D3(BJ)": 49.0, "ωB97M-V in C-PCM": 26.4}, "energy_without_thermal_terms_by_ωB97M-V_kJ_per_mol": -48.7, "centre": "Si2", "centre's_charge": 1.02, "centre's_neighbours": [{"atoms": "Si2–Si5", "group": "SiH₃, which leaves", "length_ang": 3.605, "bond_order": 0.09, "charge": -0.28}, {"atoms": "Si2–O1", "group": "OH", "length_ang": 1.669, "bond_order": 0.74, "charge": -0.86, "hydrogen_bonds_accepted": 2, "angle_from_the_leaving_atom": 170}, {"atoms": "Si2–Si3", "group": "SiH₃", "length_ang": 2.358, "bond_order": 0.93, "charge": 0.32, "angle_from_the_leaving_atom": 78}, {"atoms": "Si2–Si4", "group": "SiH₃", "length_ang": 2.351, "bond_order": 0.94, "charge": 0.33, "angle_from_the_leaving_atom": 75}, {"atoms": "Si2–O6", "group": "OH", "length_ang": 1.686, "bond_order": 0.68, "charge": -0.88, "hydrogen_bonds_accepted": 2, "angle_from_the_leaving_atom": 67}]}, {"point": "intermediate 2", "what": "an intermediate with the bond broken and a new group on the centre", "molecules": "Si₃H₈O₂ + SiH₃⁻ + 6 H₂O", "free_energy_at_25_C_kJ_per_mol": {"ωB97M-V": 9.1, "PBE0-D3(BJ)": 13.6, "r²SCAN-D4": 11.6, "LC-ωPBE-D3(BJ)": 30.7, "ωB97M-V in C-PCM": 0.1}, "energy_without_thermal_terms_by_ωB97M-V_kJ_per_mol": -67.7, "centre": "Si2", "centre's_charge": 1.03, "centre's_neighbours": [{"atoms": "Si2–Si5", "group": "SiH₃, which leaves", "length_ang": 4.07, "bond_order": 0, "charge": -0.24}, {"atoms": "Si2–O1", "group": "OH", "length_ang": 1.66, "bond_order": 0.76, "charge": -0.9, "hydrogen_bonds_accepted": 1, "angle_from_the_leaving_atom": 99}, {"atoms": "Si2–Si3", "group": "SiH₃", "length_ang": 2.355, "bond_order": 0.94, "charge": 0.32, "angle_from_the_leaving_atom": 69}, {"atoms": "Si2–Si4", "group": "SiH₃", "length_ang": 2.352, "bond_order": 0.94, "charge": 0.34, "angle_from_the_leaving_atom": 148}, {"atoms": "Si2–O10", "group": "OH", "length_ang": 1.663, "bond_order": 0.75, "charge": -0.9, "hydrogen_bonds_accepted": 1, "angle_from_the_leaving_atom": 49}]}, {"point": "saddle 3", "what": "Between the two ends of its descents, H31 moves from O10 to Si5.", "unstable_mode_per_cm": "1033i", "that_mode_mostly_changes": ["O10–H31", "Si5–H31"], "free_energy_at_25_C_kJ_per_mol": {"ωB97M-V": 11.7, "PBE0-D3(BJ)": 12.0, "r²SCAN-D4": 3.6, "LC-ωPBE-D3(BJ)": 29.2, "ωB97M-V in C-PCM": 3.3}, "energy_without_thermal_terms_by_ωB97M-V_kJ_per_mol": -55.3, "centre": "Si2", "centre's_charge": 1.04, "centre's_neighbours": [{"atoms": "Si2–Si5", "group": "SiH₃, which leaves", "length_ang": 3.986, "bond_order": 0, "charge": -0.03}, {"atoms": "Si2–O1", "group": "OH", "length_ang": 1.668, "bond_order": 0.73, "charge": -0.91, "hydrogen_bonds_accepted": 1, "angle_from_the_leaving_atom": 101}, {"atoms": "Si2–Si3", "group": "SiH₃", "length_ang": 2.36, "bond_order": 0.93, "charge": 0.3, "angle_from_the_leaving_atom": 71}, {"atoms": "Si2–Si4", "group": "SiH₃", "length_ang": 2.355, "bond_order": 0.93, "charge": 0.32, "angle_from_the_leaving_atom": 147}, {"atoms": "Si2–O10", "group": "OH", "length_ang": 1.638, "bond_order": 0.82, "charge": -0.96, "hydrogen_bonds_accepted": 1, "angle_from_the_leaving_atom": 46}], "other_changing_bonds": [{"atoms": "Si5–H31", "length_ang": 1.876, "bond_order": 0.5}, {"atoms": "O10–H31", "length_ang": 1.204, "bond_order": 0.42}]}, {"point": "the products' complex", "molecules": "Si₃H₇O₂⁻ + SiH₄ + 6 H₂O", "free_energy_at_25_C_kJ_per_mol": {"ωB97M-V": -89.7, "PBE0-D3(BJ)": -68.9, "r²SCAN-D4": -85.3, "LC-ωPBE-D3(BJ)": -69.3, "ωB97M-V in C-PCM": -96.7}, "energy_without_thermal_terms_by_ωB97M-V_kJ_per_mol": -169.1, "centre": "Si2", "centre's_charge": 1.07, "centre's_neighbours": [{"atoms": "Si2–Si5", "group": "SiH₄, which leaves", "length_ang": 4.225, "bond_order": 0, "charge": 0.57}, {"atoms": "Si2–O1", "group": "O", "length_ang": 1.606, "bond_order": 0.96, "charge": -1.07, "hydrogen_bonds_accepted": 2}, {"atoms": "Si2–Si3", "group": "SiH₃", "length_ang": 2.363, "bond_order": 0.91, "charge": 0.29}, {"atoms": "Si2–Si4", "group": "SiH₃", "length_ang": 2.37, "bond_order": 0.89, "charge": 0.27}, {"atoms": "Si2–O6", "group": "OH", "length_ang": 1.681, "bond_order": 0.69, "charge": -0.89, "hydrogen_bonds_accepted": 1}]}], "barrier": {"at_25_C_kJ_per_mol": {"ωB97M-V": 45.5, "PBE0-D3(BJ)": 56.4, "r²SCAN-D4": 58.0, "LC-ωPBE-D3(BJ)": 56.6, "ωB97M-V in C-PCM": 45.8}, "range_over_the_methods_kJ_per_mol": 12.5, "that_range_as_percent_of_ωB97M-V's_barrier": 27, "by_ωB97M-V_it_runs": "from the reactants' complex to saddle 1", "its_parts_by_ωB97M-V_kJ_per_mol": {"energy_in_a_vacuum": 59.5, "the_continuum": -5.9, "zero_point_energy": -11.7, "thermal_enthalpy": -2.4, "minus_T_times_entropy": 6.0}, "the_same_rise_by_the_structures'_B3LYP-D4_kJ_per_mol": 58.6}, "rates": [{"celsius": 25, "barrier_by_ωB97M-V_kJ_per_mol": 45.5, "log10_of_the_rate_per_second_with_1_mol_per_L_of_etchant": {"ωB97M-V": 4.8, "PBE0-D3(BJ)": 2.9, "r²SCAN-D4": 2.6, "LC-ωPBE-D3(BJ)": 2.9, "ωB97M-V in C-PCM": 4.8}, "log10_of_the_dilute_rate_constant_from_the_separate_reactants_by_ωB97M-V_L_per_mol_s": 7.0}, {"celsius": 80, "barrier_by_ωB97M-V_kJ_per_mol": 46.2, "log10_of_the_rate_per_second_with_1_mol_per_L_of_etchant": {"ωB97M-V": 6.0, "PBE0-D3(BJ)": 4.6, "r²SCAN-D4": 4.3, "LC-ωPBE-D3(BJ)": 3.9, "ωB97M-V in C-PCM": 6.0}}], "net_reaction": {"about": "That bond's reaction with the neutral reagent, between separate molecules in the continuum with no explicit water, each at 1 mol/L but for water, which is pure. Against eight measured equilibria, ωB97M-V's net reactions are 28 kJ/mol (109%) too favourable for the four in which HF replaces a borate's OH, and 6 (47%) off on average for the rest.", "smiles": "O + O[Si]([SiH3])([SiH3])[SiH3] >> O[Si](O)([SiH3])[SiH3] + [SiH4]", "free_energy_at_25_C_kJ_per_mol": {"ωB97M-V": -99.7, "PBE0-D3(BJ)": -76.8, "r²SCAN-D4": -91.1, "LC-ωPBE-D3(BJ)": -84.8, "CCSD(T)": -93.1, "ωB97M-V in C-PCM": -104.0}, "energy_without_thermal_terms_by_ωB97M-V_kJ_per_mol": -84.3}, "starts_in_the_search": 9293, "series": ["Si–SiH₃, with OH or SiH₃ on the centre, in which what changes is the number of SiH₃ groups on the centre", "Si(OH)–SiH₃, with SiH₃ or GeH₃ on the centre, in which what changes is the number of GeH₃ groups on the centre", "M(OH) with three M′H₃ groups, one of which leaves, in which what changes is the elements M and M′", "Si(SiH₃)(OH)R–SiH₃, in which what changes is the group R on the centre", "Si(SiH₃)₂(OH)–SiH₃ with each etchant"], "structures_ang": {"the separate cluster": ["O 1.769 0.957 -0.796", "Si 0.400 0.199 -0.180", "Si 0.738 -2.098 -0.523", "Si 0.139 0.630 2.121", "Si -1.545 0.896 -1.312", "H 1.812 1.925 -0.749", "H 1.955 -2.570 0.191", "H -0.440 -2.839 0.001", "H 0.890 -2.403 -1.970", "H 1.317 0.153 2.893", "H -0.026 2.088 2.373", "H -1.073 -0.075 2.619", "H -1.761 2.358 -1.143", "H -2.724 0.178 -0.758", "H -1.449 0.602 -2.767"], "the reactants' complex": ["O -0.074 0.661 0.028", "Si -1.605 0.655 0.565", "Si -2.226 2.719 1.523", "Si -3.169 0.206 -1.147", "Si -1.966 -1.014 2.195", "O 3.741 1.058 -0.071", "O 3.133 -1.075 -1.791", "O 1.499 2.731 -0.352", "O 0.447 -0.514 -2.216", "O 1.849 -0.362 1.571", "O 2.177 -2.778 0.261", "O -0.215 -2.980 -1.214", "H 3.578 0.348 -0.734", "H -3.614 2.666 2.063", "H -2.174 3.828 0.529", "H -1.321 3.095 2.646", "H -4.563 0.345 -0.637", "H -3.029 -1.176 -1.687", "H -3.016 1.145 -2.295", "H -1.127 -0.819 3.411", "H -1.644 -2.365 1.649", "H -3.391 -1.039 2.632", "H 3.011 1.705 -0.211", "H 2.941 -1.752 -1.103", "H 2.231 -0.812 -2.087", "H 0.844 1.987 -0.183", "H 1.424 3.314 0.417", "H 0.229 -0.002 -1.365", "H 0.013 -0.043 -2.941", "H 2.627 0.099 1.193", "H 1.095 0.006 1.028", "H 1.317 -2.920 -0.195", "H 2.036 -1.963 0.803", "H -0.978 -2.849 -0.630", "H -0.080 -2.106 -1.655"], "saddle 1": ["O -4.135 -0.698 1.611", "Si -2.581 -0.089 1.252", "Si -2.772 2.207 0.808", "Si -1.373 -0.594 3.193", "Si -1.767 -1.254 -0.619", "O 2.170 -0.574 1.229", "O 0.865 1.751 -1.147", "O 2.329 -2.757 -0.384", "O 0.998 0.246 -3.322", "O 3.447 1.053 -0.706", "O -0.093 0.860 0.897", "O 3.245 -1.150 -2.496", "H -4.816 -0.590 0.930", "H -2.031 3.035 1.799", "H -2.275 2.557 -0.549", "H -4.200 2.644 0.869", "H -2.260 -1.215 4.220", "H -0.280 -1.563 2.919", "H -0.776 0.619 3.811", "H -1.505 -0.353 -1.772", "H -2.772 -2.259 -1.076", "H -0.515 -1.996 -0.321", "H 2.744 -0.010 0.662", "H 0.347 1.334 -0.129", "H 0.555 2.655 -1.296", "H 2.203 -1.999 0.247", "H 1.431 -3.062 -0.584", "H 0.884 0.827 -2.509", "H 0.186 -0.280 -3.368", "H 3.527 0.313 -1.349", "H 2.539 1.418 -0.888", "H 0.047 1.549 1.562", "H 1.284 -0.118 1.162", "H 2.924 -1.775 -1.806", "H 2.425 -0.731 -2.850"], "intermediate 1": ["O -0.250 -0.637 -1.041", "Si 0.908 0.574 -0.742", "Si 0.342 2.765 -0.083", "Si 0.512 1.250 -3.130", "Si 3.191 0.294 -1.264", "O 1.934 -2.627 1.333", "O -1.099 0.169 2.491", "O -3.271 1.206 1.047", "O -2.841 0.049 -1.470", "O -0.673 -2.949 0.403", "O -2.249 -2.293 2.599", "O 1.090 -0.085 0.979", "H -0.362 -1.386 -0.405", "H -1.047 3.117 -0.503", "H 0.426 3.093 1.374", "H 1.240 3.728 -0.786", "H 0.958 0.218 -4.130", "H -0.933 1.466 -3.494", "H 1.180 2.505 -3.616", "H 3.383 -0.971 -2.036", "H 3.684 1.395 -2.144", "H 4.141 0.212 -0.112", "H 2.608 -2.819 0.664", "H -0.836 0.656 3.286", "H -0.268 0.072 1.942", "H -3.148 0.827 0.148", "H -2.499 0.877 1.557", "H -1.883 -0.191 -1.373", "H -2.858 0.700 -2.187", "H -1.243 -2.785 1.190", "H 0.238 -3.024 0.763", "H -1.972 -2.768 3.397", "H -1.843 -1.394 2.678", "H 1.693 -1.671 1.191", "H 1.747 0.429 1.474"], "saddle 2": ["O -0.069 0.884 0.707", "Si -0.803 -0.294 -0.219", "Si -2.459 -1.393 1.051", "Si -1.618 0.802 -2.134", "Si -1.839 -2.952 -2.424", "O 0.448 -1.359 -0.598", "O 1.582 2.892 3.221", "O -0.057 3.609 0.999", "O 2.338 -0.233 -2.341", "O 2.712 1.409 -0.106", "O 2.689 -1.151 1.163", "O 1.090 0.088 2.989", "H 0.264 0.610 1.605", "H -2.652 -0.696 2.357", "H -2.085 -2.801 1.349", "H -3.767 -1.385 0.346", "H -2.935 0.253 -2.547", "H -0.665 0.663 -3.267", "H -1.797 2.259 -1.869", "H -3.335 -2.982 -2.142", "H -1.654 -4.452 -2.639", "H -1.924 -2.556 -3.895", "H 0.019 -2.079 -1.144", "H 1.021 3.215 2.483", "H 1.448 1.924 3.213", "H -0.931 3.926 1.274", "H -0.183 2.652 0.803", "H 1.828 0.156 -3.068", "H 1.667 -0.697 -1.790", "H 2.675 0.963 -0.982", "H 1.776 1.428 0.171", "H 1.958 -1.445 0.581", "H 2.919 -0.275 0.782", "H 1.727 -0.479 2.482", "H 0.611 -0.503 3.589"], "intermediate 2": ["O 0.590 -0.765 -1.141", "Si 0.685 0.880 -1.344", "Si -0.329 1.293 -3.429", "Si 2.922 1.598 -1.231", "Si -3.260 1.775 -0.902", "O 2.591 -0.082 2.616", "O -1.519 -1.602 2.126", "O -1.978 -1.679 -0.604", "O 2.137 -1.950 0.629", "O -0.122 1.695 -0.140", "O -0.014 0.747 2.400", "O 0.395 -3.538 2.060", "H 1.550 -2.591 1.100", "H -1.588 0.520 -3.600", "H -0.627 2.739 -3.609", "H 0.602 0.884 -4.519", "H 3.769 0.837 -2.188", "H 3.009 3.041 -1.586", "H 3.487 1.422 0.134", "H -4.385 2.149 0.056", "H -3.774 0.375 -1.249", "H -3.799 2.477 -2.141", "H 2.709 -0.522 3.471", "H -1.022 -0.764 2.261", "H -1.759 -1.598 1.168", "H -2.560 -0.936 -0.852", "H -1.074 -1.382 -0.859", "H 1.184 -1.209 -0.456", "H 2.375 -1.292 1.326", "H -0.055 1.152 1.495", "H -1.136 1.795 -0.319", "H -0.346 1.426 3.006", "H 1.663 0.260 2.631", "H 0.018 -4.286 1.573", "H -0.339 -2.871 2.118"], "saddle 3": ["O 0.625 -0.777 -1.166", "Si 0.677 0.884 -1.315", "Si -0.327 1.293 -3.412", "Si 2.915 1.614 -1.259", "Si -3.162 1.796 -0.754", "O 2.518 -0.018 2.617", "O -1.553 -1.660 2.049", "O -1.926 -1.742 -0.697", "O 2.164 -1.937 0.654", "O -0.153 1.649 -0.127", "O -0.105 0.704 2.352", "O 0.412 -3.544 2.060", "H 1.576 -2.582 1.118", "H -1.622 0.574 -3.570", "H -0.580 2.745 -3.620", "H 0.569 0.835 -4.513", "H 2.986 3.075 -1.545", "H 3.541 1.383 0.071", "H 3.746 0.916 -2.279", "H -4.147 2.174 0.332", "H -3.733 0.452 -1.175", "H -3.650 2.657 -1.898", "H 2.647 -0.433 3.484", "H -1.077 -0.810 2.195", "H -1.762 -1.665 1.085", "H -2.518 -1.009 -0.940", "H -1.021 -1.421 -0.924", "H 1.209 -1.212 -0.472", "H 2.367 -1.262 1.345", "H -0.124 1.104 1.433", "H -1.332 1.750 -0.348", "H -0.466 1.383 2.942", "H 1.575 0.282 2.615", "H 0.068 -4.307 1.572", "H -0.340 -2.894 2.088"], "the products' complex": ["O -0.692 1.544 1.159", "Si -1.453 0.578 0.127", "Si -2.576 1.773 -1.575", "Si -2.955 -0.827 1.304", "Si -1.648 -3.075 -1.986", "O -0.405 -0.401 -0.749", "O 3.107 1.604 1.676", "O 3.545 -0.292 -0.217", "O 1.722 0.922 -1.991", "O 1.307 2.912 0.023", "O 1.372 -1.720 0.839", "O 0.920 0.248 2.744", "H 0.245 0.773 2.193", "H -3.578 2.717 -1.002", "H -3.310 0.879 -2.517", "H -1.626 2.585 -2.390", "H -3.816 -0.031 2.227", "H -2.230 -1.824 2.145", "H -3.876 -1.594 0.417", "H -2.210 -4.336 -2.540", "H -1.535 -3.220 -0.517", "H -0.311 -2.855 -2.587", "H -2.561 -1.962 -2.331", "H 2.543 2.178 1.100", "H 2.441 1.118 2.212", "H 4.473 -0.555 -0.306", "H 3.518 0.401 0.496", "H 2.453 0.486 -1.501", "H 0.920 0.459 -1.659", "H 1.491 2.357 -0.765", "H 0.529 2.447 0.455", "H 0.204 -0.966 -0.204", "H 2.201 -1.365 0.447", "H 1.229 -1.151 1.630", "H 0.563 0.193 3.643"]}, "run_times": ["search by a learned potential (OrbMol-v2) plus a model of solvation (35 atoms): 1,128 s on 32 vCPUs (AMD EPYC).", "convergence of saddles, with the descents to their ends, by B3LYP-D4 in C-PCM water, in PySCF, 4 runs (35 atoms): 503 to 1,301 s each on 16 vCPUs (AMD EPYC).", "relaxation of the lowest candidates by B3LYP-D4 in C-PCM water, in PySCF, 4 runs (35 atoms): 602 to 719 s each on 16 vCPUs (AMD EPYC).", "vibrations by B3LYP-D4 in C-PCM water, in PySCF, 7 runs (35 atoms): 943 to 1,380 s each on 32 vCPUs (AMD EPYC, Intel Xeon).", "def2-TZVPD single points in PySCF, in four functionals in SMD water, and in ωB97M-V also in C-PCM and a vacuum, 8 runs (35 atoms): 910 to 1,088 s each on 8 vCPUs (AMD EPYC, Intel Xeon).", "search by a learned potential (OrbMol-v2) plus a model of solvation, 3 runs (13 to 20 atoms): 21 to 803 s each on 16 vCPUs (AMD EPYC).", "relaxation of the lowest candidates by B3LYP-D4 in C-PCM water, in PySCF, 5 runs (3 to 20 atoms): 15 to 267 s each on 4 vCPUs (AMD EPYC).", "vibrations by B3LYP-D4 in C-PCM water, in PySCF, 2 runs (15 to 20 atoms): 125 to 323 s each on 16 vCPUs (AMD EPYC).", "search by a learned potential (OrbMol-v2) plus a model of solvation, 2 runs (3 to 5 atoms): 10 to 16 s each on 4 vCPUs (AMD EPYC).", "vibrations by B3LYP-D4 in C-PCM water, in PySCF, 3 runs (3 to 13 atoms): 7 to 368 s each on 4 vCPUs (AMD EPYC).", "def2-TZVPD single points in PySCF, in four functionals in SMD water, and in ωB97M-V also in C-PCM and a vacuum, 5 runs (3 to 20 atoms): 18 to 290 s each on 4 vCPUs (AMD EPYC)."]}